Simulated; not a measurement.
{"formula": "Hf4Ir2In5", "space_group": "P2/m", "property": "Bader charges", "method": {"name": "r²SCAN, with Bader's analysis of the density", "program": "our DFT code", "known_error": "In our tests on over 100 crystals, our DFT code's and VASP's mean charges of an element differed by 0.01 e in the median, and by about 0.3 e at most, in perchlorates, where our DFT code's match a calculation with all the electrons."}, "notes": ["Sites are numbered by element in the order of the structure's list, and are given only where an element's atoms differ by 0.05 e or more.", "A Bader charge is not an oxidation state: in a salt it's usually smaller, and in an alloy it also counts how the atoms share the space.", "Our own script averages the atoms' charges, and gives any maximum of the density on a bond between two like atoms of a non-metal or metalloid to those atoms.", "Electrons between the atoms, as in an electride, count as an atom's unless the density has a maximum there.", "The values leave out spin–orbit coupling."], "values": {"mean_charges_e": {"Hf": 1.5, "Ir": -1.89, "In": -0.44}, "charges_of_unlike_sites_e": {"Hf1": 1.59, "Hf2": 1.41, "In1": -0.5, "In2": -0.41, "In3": -0.43}, "mean_basin_volumes_Å3": {"Hf": 15.3, "Ir": 22.9, "In": 24.7}}, "structure": {"cell": {"a": 7.584, "b": 3.252, "c": 9.352, "beta": 93.69}, "sites": [["Hf", "2m", 0.2913, 0, 0.5659], ["Hf", "2m", 0.3095, 0, 0.1449], ["Ir", "2n", 0.4172, 0.5, 0.3604], ["In", "1b", 0, 0.5, 0], ["In", "2n", 0.0337, 0.5, 0.3296], ["In", "2n", 0.3439, 0.5, 0.8627]], "relaxed_in": "r²SCAN", "starting_structure": "a calculated one, made by putting other elements into a structure from the Materials Project or the Crystallography Open Database and relaxing it with the learned potential PET-OMat"}, "ground_state": {"method": "r²SCAN", "program": "our DFT code", "energy_above_hull_meV_per_atom": 29, "magnetic_order": "none"}, "run_times": {"this_property": ["Our DFT code, r²SCAN single point with Bader charges (11 atoms, 400 k-points): 25 s on 16 vCPUs (AMD EPYC)."]}}